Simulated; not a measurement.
{"formula": "KZnSnTe3", "space_group": "P2_1/m", "property": "Bader charges", "method": {"name": "r²SCAN+rVV10, with Bader's analysis of the density", "program": "our DFT code", "known_error": "In our tests on over 100 crystals, our DFT code's and VASP's mean charges of an element differed by 0.01 e in the median, and by about 0.3 e at most, in perchlorates, where our DFT code's match a calculation with all the electrons."}, "notes": ["Sites are numbered by element in the order of the structure's list, and are given only where an element's atoms differ by 0.05 e or more.", "A Bader charge is not an oxidation state: in a salt it's usually smaller, and in an alloy it also counts how the atoms share the space.", "Our own script averages the atoms' charges, and gives any maximum of the density on a bond between two like atoms of a non-metal or metalloid to those atoms.", "Electrons between the atoms, as in an electride, count as an atom's unless the density has a maximum there.", "The values leave out spin–orbit coupling."], "values": {"mean_charges_e": {"K": 0.8, "Zn": 0.56, "Sn": 0.82, "Te": -0.72}, "charges_of_unlike_sites_e": {"Te1": -0.71, "Te2": -0.69, "Te3": -0.77}, "mean_basin_volumes_Å3": {"K": 22.6, "Zn": 15.9, "Sn": 22.8, "Te": 44.7}}, "structure": {"cell": {"a": 9.765, "b": 4.216, "c": 10.155, "beta": 106.04}, "sites": [["K", "2e", 0.196, 0.25, 0.2461], ["Zn", "2e", 0.0771, 0.25, 0.6054], ["Sn", "2e", 0.6623, 0.25, 0.1231], ["Te", "2e", 0.1145, 0.25, 0.874], ["Te", "2e", 0.5396, 0.25, 0.8247], ["Te", "2e", 0.7941, 0.25, 0.4694]], "relaxed_in": "r²SCAN+rVV10", "starting_structure": "a calculated one from the Alexandria database"}, "ground_state": {"method": "r²SCAN+rVV10", "program": "our DFT code", "energy_above_hull_meV_per_atom": 69, "magnetic_order": "none"}, "notes_on_the_results": {"notes": ["The basins leave out 3% of the cell, where the density is under 0.001 electrons per bohr³."]}, "run_times": {"this_property": ["Our DFT code, r²SCAN+rVV10 single point with Bader charges (12 atoms, 240 k-points): 19 s on 16 vCPUs (AMD EPYC)."]}}